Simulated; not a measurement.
{"formula": "Ca3AlP3", "space_group": "Pnma", "property": "point defect", "of": {"defect": "Si on Al's site"}, "method": {"name": "DD-RSH-CAM supercell at one k-point, with the atoms held where r²SCAN left them after a search in PBEsol, and corrected for its size", "program": "VASP 6.6.1, with our DFT code for the band gap and the permittivities, and pydefect 0.10.1 for the correction", "known_error": "Seventeen donors' levels were 0.19 eV from measured ones on average, but the six deeper than 0.1 eV were 0.4 off and the worst 1.7."}, "notes": ["Charges from +1 to −1 were calculated, in a supercell of 84 atoms whose images lie 12.0 Å apart. There, at one mean-value k-point, away from Γ, VASP relaxed ten defect structures with PBEsol, and then, with r²SCAN, the best at each charge that the defect held. A relaxation stops, often at its first step in the second functional, once it is predicted to gain under 4 meV more in the first or 8 meV in the second, and that gain is counted. One that runs out of steps may have up to 50 meV left. The size correction (after Kumagai and Oba) uses a static permittivity of 15.0 to 16.9 by axis.", "Only the nearest neighbours are listed, so longer bonds may be left out.", "The remaining notes are on the crystal's structure and ground state.", "The gap in r²SCAN is typically 20 to 30% too narrow, by our tests."], "caution": "Some of these results are doubtful; see the notes after them.", "structure": {"cell": {"a": 11.985, "b": 4.072, "c": 13.081}, "sites": [["Ca", "4c", 0.0716, 0.25, 0.1043], ["Ca", "4c", 0.2732, 0.25, 0.2902], ["Ca", "4c", 0.3548, 0.25, 0.001], ["Al", "4c", 0.0568, 0.25, 0.7027], ["P", "4c", 0.0414, 0.25, 0.3506], ["P", "4c", 0.0976, 0.25, 0.8822], ["P", "4c", 0.24, 0.25, 0.6271]], "relaxed_in": "r²SCAN", "starting_structure": "a calculated one from the Alexandria database"}, "values": {"host_band_gap_eV": 1.73, "stable_charges": [1, 0], "further_charges_may_be_stable": true, "transition_levels": [{"charges": "+1/0", "above_valence_band_eV": 1.59, "below_conduction_band_eV": 0.15}]}, "ground_state": {"method": "r²SCAN", "program": "our DFT code", "energy_above_hull_meV_per_atom": 0, "magnetic_order": "none"}, "notes_on_the_results": {"notes": ["VASP then ran DD-RSH-CAM on three of the defect's structures and on the perfect cell, with the atoms held. Those are the states that were stable in r²SCAN or might become so, and the hybrid hasn't tested any other charge. The valence-band top is the perfect cell's highest level, moved by r²SCAN's step from its k-point to the true top, and the gap of 1.7 eV is DD-RSH-CAM's by our DFT code. DD-RSH-CAM's share of exact exchange falls from 100% at short range to 13% at long range, which is the inverse of the crystal's electronic permittivity, and is half way between at 0.4 Å.", "As the Fermi level rises through the gap, the defect's charge goes from +1 to 0. (+1/0) lies 1.59 eV above the valence-band top and 0.15 eV below the conduction-band bottom. No negative state was found to be stable in the gap (but no starting structure put a second electron into the first one's distortion).", "Counting from the valence-band top, the study from r²SCAN's energies, in HSE06's gap of 1.6 eV, has (+1/0) at 1.36 eV. That puts (+1/0) 0.20 eV below HSE06's conduction-band bottom. That study's energy at a charge of 0 isn't plain r²SCAN's, whose self-interaction tends to spread a carrier. The trapped electron's energy is taken from its orbital, as calculated in the same structure without that carrier. Not all of that study's levels are settled.", "At a charge of +1, it has 4 P at 2.27 to 2.35 Å, where Al had 4 P at 2.40 to 2.45 Å. At a charge of 0, with one unpaired electron, it has 4 P at 2.29 to 2.36 Å, where Al had 4 P at 2.40 to 2.45 Å.", "At a charge of −1 the extra electrons spread widely from each of the search's usual starting structures that settled in PBEsol, whose conduction band lies too low. So four distorted starting structures were relaxed again at a k-point where that band lies 0.50 eV higher. The lowest structure that kept those electrons localised wasn't the best at that charge back at the usual k-point. A DX centre isn't ruled out.", "The remaining notes are on the crystal's structure and ground state.", "Learned potentials relaxed some other structures of this formula and put them higher, and DFT didn't calculate them, so one may still be lower."]}, "run_times": {"this_property": ["Our DFT code, r²SCAN DFPT permittivity and Born charges with their ground state (28 atoms, 40 k-points, further k-points of its own for the field's response): 75 s on 16 vCPUs (AMD EPYC).", "Our DFT code, RPA@r²SCAN dielectric matrix at one q-point with its ground state (28 atoms, 2 k-points, 2,663 empty bands, 100 eV screening cutoff): 98 s on 16 vCPUs (AMD EPYC).", "Our DFT code, DD-RSH-CAM single point (28 atoms, 24 k-points): 3.5 min on 32 vCPUs (Intel Xeon).", "Our DFT code, r²SCAN single point (28 atoms, 20 k-points): 18 s on 4 vCPUs (AMD EPYC).", "Our DFT code, HSE06 single point (28 atoms, 24 k-points): 2.5 min on 32 vCPUs (AMD EPYC).", "Our DFT code, r²SCAN single point with band energies (28 atoms, 32 k-points, bands at 4 k-points): 25 s on 4 vCPUs (AMD EPYC).", "Our DFT code, r²SCAN DFPT Γ-point phonons, permittivity and Born charges with their ground state (28 atoms, 40 k-points, further k-points of its own for the field's response): 2.8 min on 16 vCPUs (AMD EPYC).", "pydefect, finite-size charge corrections, 17 runs: 2 to 4 s each on 4 vCPUs, summing to 44 s.", "Its runs, timed or not, include those on the perfect crystal, and the semilocal search for the defect's structures."]}}